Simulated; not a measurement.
{"formula": "BaCrO4", "space_group": "P2_1/c", "property": "electric field gradients and quadrupole couplings", "method": {"name": "r²SCAN", "program": "dft", "known_error": "In our tests on 74 crystals, 83 quadrupole couplings of various elements lay typically 10% from the measured ones, and within 25% four times in five, though small ones can be far off."}, "notes": ["The gradients are for atoms at rest. Vzz is the tensor's principal value of largest size. A coupling is the size of eQVzz/h, for the isotope's tabulated quadrupole moment Q (Stone, IAEA, INDC(NDS)-0833, 2021). A site's number counts its element's sites in the structure's order.", "The remaining notes are on the crystal's structure and ground state.", "In a chromate or an alkali metal's vanadate, the gap in r²SCAN can be too wide, as four were by 15 to 23% in our tests."], "structure": {"cell": {"a": 7.006, "b": 7.715, "c": 9.024, "beta": 127.08}, "sites": [["Ba", "4e", 0.1723, 0.1623, 0.2752], ["Cr", "4e", 0.3039, 0.6704, 0.1935], ["O", "4e", 0.1102, 0.669, 0.6216], ["O", "4e", 0.2112, 0.5128, 0.2573], ["O", "4e", 0.3131, 0.6122, 0.0233], ["O", "4e", 0.4251, 0.2298, 0.1353]], "relaxed_in": "r²SCAN", "starting_structure": "a guess, made by putting other elements into another crystal's structure, and relaxing or resizing it with learned potentials"}, "values": {"sites": {"Ba": {"Vzz_1e21_V_per_m2": 7.77, "asymmetry": 0.22, "isotope": "137Ba", "quadrupole_coupling_size_MHz": 44.3, "highest_NQR_line_MHz": 22.3}, "Cr": {"Vzz_1e21_V_per_m2": -1.51, "asymmetry": 0.79, "isotope": "53Cr", "quadrupole_coupling_size_MHz": 5.48, "highest_NQR_line_MHz": 3.01}, "O1": {"Vzz_1e21_V_per_m2": 3.41, "asymmetry": 0.14, "Vzz_axis": "towards a neighbouring Cr", "isotope": "17O", "quadrupole_coupling_size_MHz": 2.11, "highest_NQR_line_MHz": 0.631}, "O2": {"Vzz_1e21_V_per_m2": 3.25, "asymmetry": 0.28, "Vzz_axis": "towards a neighbouring Cr", "isotope": "17O", "quadrupole_coupling_size_MHz": 2.01, "highest_NQR_line_MHz": 0.594}, "O3": {"Vzz_1e21_V_per_m2": 2.98, "asymmetry": 0.35, "Vzz_axis": "towards a neighbouring Cr", "isotope": "17O", "quadrupole_coupling_size_MHz": 1.84, "highest_NQR_line_MHz": 0.541}, "O4": {"Vzz_1e21_V_per_m2": 3.15, "asymmetry": 0.37, "Vzz_axis": "towards a neighbouring Cr", "isotope": "17O", "quadrupole_coupling_size_MHz": 1.95, "highest_NQR_line_MHz": 0.57}}}, "measured": ["Measured on BaCrO4 (Pnma): field gradient asymmetry 0.16 (for Cr, at room temperature, by nuclear magnetic resonance, on a powder).", "Measured on BaCrO4 (Pnma): quadrupole coupling 4.9 MHz (for Cr, for ⁵³Cr, at room temperature, by nuclear magnetic resonance, on a powder)."], "ground_state": {"method": "r²SCAN", "program": "dft", "energy_above_hull_meV_per_atom": 0, "magnetic_order": "none"}, "notes_on_the_results": {"notes": ["By Löwdin's projections, O1's p orbital along the axis of Vzz holds 1.51 electrons, and the two across it 1.62 each on average; O2's p orbital along the axis of Vzz holds 1.50 electrons, and the two across it 1.62 each on average; O4's p orbital along the axis of Vzz holds 1.50 electrons, and the two across it 1.61 each on average. These counts move charge from anions to cations, so they compare only between sites with like neighbours, and to about 0.03 electron. In our tests an imbalance of under 0.2 electron followed the gradient poorly."]}, "run_times": {"this_property": ["r²SCAN single point with electric field gradients (24 atoms, 96 k-points): 13 s on 16 vCPUs (AMD EPYC).", "r²SCAN single point (24 atoms, 96 k-points): 17 s on 16 vCPUs (AMD EPYC).", "Together these used 8.0 vCPU-minutes."]}}